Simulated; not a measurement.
{"material": "amorphous In₉₅Ge₅ oxide", "nominal_atomic_percent": {"Ge": 1.98, "In": 37.62, "O": 60.4}, "how_its_cells_were_made": "The learned potential PET-MAD-S 1.6 cooled 6 melts of about 101 atoms (starting temperature 3100 to 3400 K) at 68 to 230 K/ps, with its pressure corrected to DFT's, to 45% of their starting temperature, and then to 300 K in a few ps. VASP, in r²SCAN+rVV10 without spin, then relaxed each glass's atoms and volume at 0 K. Springs kept the hot anions from pairing. So fast a quench leaves more disorder than a real glass has, and the composition may really crystallise or unmix.", "remarks": ["Some of these results are doubtful; see the notes after them."], "cell": "Number 4 of 5. One cell's values scatter about the glass's.", "atoms_in_the_cell": {"Ge": 2, "In": 38, "O": 61}, "structure": {"method": "A learned potential's quench, last relaxed in r²SCAN+rVV10 by our DFT code.", "cubic_cell_side_angstrom": 11.08, "positions_angstrom": {"Ge": [[10.18, 10.56, 2.32], [3.33, 6.78, 3.16]], "In": [[0.37, 9.07, 7.37], [7.26, 1.48, 8.88], [1.8, 1.11, 1.08], [8.42, 2.69, 0.37], [7.27, 9.69, 7.24], [4.25, 0.63, 10.17], [1.51, 3.56, 5.76], [10.18, 7.77, 10.56], [2.47, 6.71, 6.55], [4.6, 4.56, 4.47], [8.42, 6.97, 2.06], [4.7, 1.88, 2.55], [6.02, 7.91, 4.53], [1.88, 1.27, 8.15], [9.4, 8.84, 4.71], [10.42, 5.78, 4.94], [10.16, 0.3, 9.4], [1.66, 11.01, 4.65], [4.75, 1.54, 6.22], [10.49, 4.33, 8.3], [1.8, 9.55, 10.16], [7.53, 3.91, 6.71], [5.41, 6.98, 7.83], [4.9, 3.91, 8.76], [4.22, 9.85, 2.2], [8.47, 6.81, 7.73], [2.73, 6.46, 9.75], [0.85, 7.63, 2.04], [10.79, 2.6, 3.25], [3.63, 9.73, 6.89], [6.33, 7.61, 10.73], [9.66, 1.16, 6.17], [5.89, 4.34, 0.78], [7.22, 10.37, 0.59], [7.9, 3.8, 3.49], [2.84, 4.14, 0.87], [6.91, 11.05, 3.84], [10.93, 4.52, 0.54]], "O": [[8.97, 2.33, 4.51], [10.88, 9.34, 1.29], [8.26, 10.59, 5.42], [1.02, 0.7, 10.15], [6.86, 2.91, 1.92], [6.55, 4.48, 4.98], [3.56, 3.26, 5.65], [5.74, 1.67, 4.39], [8.69, 5.69, 3.69], [0.79, 5.51, 6.57], [3.75, 2.12, 8.75], [8.62, 0.77, 10.72], [3.07, 10.48, 0.48], [5.08, 6.54, 3.28], [3.0, 10.51, 8.76], [0.52, 1.67, 5.02], [8.51, 0.01, 8.07], [10.32, 6.45, 1.15], [10.94, 0.98, 1.88], [8.46, 10.86, 2.32], [9.91, 6.26, 9.14], [1.8, 9.22, 5.82], [6.63, 5.31, 8.08], [2.4, 6.02, 1.9], [8.33, 8.43, 0.33], [4.37, 3.97, 2.45], [7.15, 8.12, 8.8], [7.04, 7.75, 6.29], [1.42, 7.72, 10.99], [7.08, 5.99, 0.77], [6.15, 11.08, 9.94], [3.69, 2.08, 0.62], [5.73, 8.89, 1.11], [0.08, 0.16, 7.42], [3.7, 5.53, 7.92], [4.31, 7.83, 6.26], [10.87, 7.52, 3.88], [1.19, 3.13, 1.57], [5.22, 9.75, 4.11], [9.48, 3.62, 1.89], [5.81, 0.27, 1.93], [8.9, 2.59, 7.62], [1.53, 4.87, 10.39], [6.65, 3.09, 10.2], [1.94, 7.89, 8.23], [6.07, 2.58, 7.46], [4.52, 7.59, 9.65], [9.21, 5.16, 6.63], [9.92, 3.45, 10.15], [2.93, 5.91, 4.65], [9.74, 8.21, 6.65], [10.74, 10.32, 3.98], [2.87, 0.52, 2.99], [5.49, 10.72, 6.97], [4.34, 4.88, 10.62], [2.75, 8.43, 2.94], [2.9, 0.6, 6.27], [0.49, 4.3, 4.11], [7.8, 8.4, 3.47], [0.84, 2.97, 7.64], [10.82, 9.37, 9.4]]}}, "density": {"method": "The volume that VASP's r²SCAN+rVV10 gave after the learned potential's quench.", "known_error": "It was 4% from the measured density (root mean square) in 45 oxide glasses and dense films.", "g_per_cm3": 6.7}, "thermal_conductivity": {"method": "Calculated by the harmonic theory of Allen and Feldman, in r²SCAN+rVV10 without spin, by our plane-wave PAW DFT code. That relaxed the cell's atoms again at its volume, to 0.003 eV/Å, and found its force constants by perturbation theory, at 500 eV and Γ. They were interpolated to 4×4×4 wavevectors, with the long-ranged forces of the Born charges. A mode's diffusivity sums its couplings to the others by the heat flux, and we gave that sum's delta function a Gaussian's standard deviation of 0.98 meV, which is four spacings of the lower half of the modes. The modes have Bose–Einstein statistics, and the structure is frozen at every temperature. Anharmonicity, the long free paths of sound waves, any electrons' heat and a film's interfaces are left out.", "known_error": "It usually reads low, and it failed its check on films. For about 55 bulk oxide glasses at room temperature, it gave a median 0.8 of the measured value, and 0.65 to 1.1 for eight in ten. About a quarter of those were measured as diffusivities, which we multiplied by our own heat capacities. For 19 oxide and nitride films the median was 0.8 too, but that range was 0.5 to 1.6, and it predicted the changes between one laboratory's films no better than assuming none. In–Zn and In–Ga–Zn oxides read 0.45 to 0.75, and no oxide of Hf or Zr could be checked. Other temperatures are nearly unchecked, and the cold values can be much lower still, as Si₃N₄'s was at 100 K.", "at_300_k_w_per_m_k": 0.773, "along_x_y_and_z_at_300_k_w_per_m_k": [0.8, 0.751, 0.77], "by_temperature_w_per_m_k": {"100 K": 0.447, "150 K": 0.58, "200 K": 0.671, "250 K": 0.732, "300 K": 0.773, "400 K": 0.823, "500 K": 0.849, "600 K": 0.864}}, "dielectric_response": {"method": "Perturbation theory in r²SCAN+rVV10 by our DFT code, on a shifted 2×2×2 mesh, with the ions' part from the harmonic modes at Γ. One soft mode can dominate that part in a cell.", "known_error": "These weren't themselves checked against measurements. In 356 oxide cells both constants were a median 2% above those of a method in VASP, whose static constant erred by about 25% against measured oxides. That one was 1.6 to 1.8 times too high for five of nine films with much La or Zr, and only 0.4 to 0.6 of the four highest measured constants, those of Nb₂O₅, SrTa₂O₆, LaLuO₃ and a bismuth borate.", "electronic_dielectric_constant": 4.43, "static_dielectric_constant": 15.1, "mean_born_charges_e": {"Ge": 3.26, "In": 3.25, "O": -2.13}}, "notes_on_the_results": {"remarks": ["3 of the 6 melts showed Bragg peaks at first, and ended amorphous only when cooled again, faster.", "1 of the 6 melts ended with crystallites or stacked layers, and is left out."]}, "run_times": ["r²SCAN+rVV10 relaxation, perturbation theory with a field and Allen–Feldman sums in our DFT code (101 atoms): 807 s on 16 vCPUs (AMD EPYC)."]}